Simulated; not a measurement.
{"formula": "LiBi3O4Br2", "space_group": "Amm2", "property": "band gap under pressure", "method": {"name": "r²SCAN, from cells of slightly less and more volume with the shape and atoms relaxed, at 0 K", "program": "dft", "known_error": "In our tests of r²SCAN on nine mostly stiff crystals without moments, the gap's dE/d ln V was on average 1.0 eV from the measured one and its dE/dP 7 meV per GPa, though a soft crystal's error per GPa can be many times that."}, "notes": ["The slopes leave out spin–orbit coupling, which can change them.", "The remaining notes are on the crystal's structure and ground state.", "With spin–orbit coupling a gap in r²SCAN is usually too narrow, so it needn't be nearer the real one than the gap without."], "caution": "Some of these results are doubtful; see the notes after them.", "structure": {"cell": {"a": 5.504, "b": 5.509, "c": 12.66}, "sites": [["Li", "2a", 0, 0, 0], ["Bi", "2a", 0, 0, 0.3612], ["Bi", "2b", 0.5, 0, 0.5428], ["Bi", "2b", 0.5, 0, 0.8637], ["O", "8f", 0.2531, 0.2463, 0.4517], ["Br", "2a", 0, 0, 0.7105], ["Br", "2b", 0.5, 0, 0.2019]], "relaxed_in": "r²SCAN", "starting_structure": "a calculated one from the Materials Project"}, "values": {"gap_slope_with_pressure_meV_per_GPa": -10.0, "gap_slope_with_log_volume_eV": 0.41, "least_direct_gap_slope_with_log_volume_eV": -0.36, "hydrostatic_bulk_modulus_GPa": 41.4}, "ground_state": {"method": "r²SCAN", "program": "dft", "energy_above_hull_meV_per_atom": 0, "band_gap_eV": 2.84, "band_gap_with_spin_orbit_eV": 2.31, "magnetic_order": "none"}, "notes_on_the_results": {"notes": ["With 2% less and more volume (steps of 0.02 in ln V), and the shape and atoms relaxed, the pressure changes by +0.90 and −0.76 GPa, which is a bulk modulus of 41.4 GPa. Each 1% of volume changes a by 0.16%, b by 0.15% and c by 0.69%.", "The r²SCAN gap changes by −7 meV when squeezed and by +9 meV when stretched, so dE/d ln V is 0.41 eV and dE/dP is −10.0 meV per GPa.", "The least direct gap changes by +9 meV when squeezed and by −5 meV when stretched, so its dE/d ln V is −0.36 eV and its dE/dP is 8.6 meV per GPa. The two sides differ, so that slope is rough.", "A slope of under 1 eV in the volume is within the method's error, so even its sign is unsure.", "The remaining notes are on the crystal's structure and ground state.", "Without spin–orbit coupling, a wide gap in r²SCAN of an oxide of Bi is typically within about 10% of the measured edge of absorption."]}, "run_times": {"this_property": ["r²SCAN relaxation in a fixed cell, 6 runs (10 atoms, 200 k-points): from 8 s (1 step) to 20 s (5 steps) on 16 vCPUs (Intel Xeon), summing to 95 s.", "r²SCAN single point with band energies, 3 runs (10 atoms, bands at 49 k-points): from 19 s to 22 s (both of those: 48 k-points) on 4 vCPUs (Intel Xeon), summing to 61 s.", "Together these used 29 vCPU-minutes."]}}